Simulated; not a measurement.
{"formula": "C26H18N4", "space_group": "P-1", "property": "refractive index and optical absorption", "method": {"name": "r²SCAN+rVV10 by independent particles, moved to HSE06's gap, without excitons, local fields, phonons or spin–orbit coupling", "program": "dft", "known_error": "In our tests on three crystals of molecules or rare-gas atoms the refractive index was 6 to 9% too high, partly because their relaxed cells are denser than the measured ones."}, "notes": ["Local fields, which are strong in a molecule or a molecular ion, would lower the index most along its bonds, and can halve the birefringence.", "The onsets rest on HSE06's gap, which is too narrow in such crystals, and leave out excitons, which lower a real edge and so take back much of that error, or reverse it. In our two tests, that gap lay 0.3 and 0.4 eV above the measured edge of absorption.", "Coordinates of k are in the reciprocal axes of the conventional cell."], "caution": "Some of these results are doubtful; see the notes after them.", "values": {"refractive_index_at_long_wavelengths": 2.13, "electronic_permittivity": 4.55, "refractive_index_at_589_nm": 2.55, "refractive_index_at_589_nm_by_polarisation": {"at 22° from a": 1.63, "at 51° from c": 2.42, "at 40° from c": 3.33}, "birefringence_at_long_wavelengths": 0.879, "birefringence_at_589_nm": 1.694, "abbe_number": null, "onset_of_direct_absorption_at_1_per_μm_eV": 1.22, "onset_above_band_gap_eV": 0.08, "onset_of_direct_absorption_at_10_per_μm_eV": 2.46, "direct_absorption_at_589_nm_per_μm": 0.29, "efficiency_of_an_ideal_solar_cell_0.5_μm_thick_by_direct_absorption_percent": 14.4}, "structure": {"cell": {"a": 7.038, "b": 7.925, "c": 8.619, "alpha": 74.32, "beta": 86.18, "gamma": 91.18}, "sites": [["C", "2i", -0.0035, 0.4507, 0.1704], ["C", "2i", 0.0527, 0.3294, 0.0946], ["C", "2i", 0.0571, 0.3778, 0.9183], ["C", "2i", 0.1149, 0.2834, 0.6908], ["C", "2i", 0.1092, 0.1513, 0.1831], ["C", "2i", 0.3611, 0.8746, 0.8813], ["C", "2i", 0.38, 0.8852, 0.7173], ["C", "2i", 0.3864, 0.7049, 0.166], ["C", "2i", 0.4077, 0.7221, 0.9963], ["C", "2i", 0.43, 0.5545, 0.2754], ["C", "2i", 0.4476, 0.7455, 0.6643], ["C", "2i", 0.4759, 0.5779, 0.9429], ["C", "2i", 0.4974, 0.5907, 0.7747], ["H", "2i", 0.0066, 0.5792, 0.6989], ["H", "2i", 0.0278, 0.0508, 0.1477], ["H", "2i", 0.0876, 0.132, 0.3131], ["H", "2i", 0.2594, 0.1341, 0.152], ["H", "2i", 0.308, 0.9844, 0.9216], ["H", "2i", 0.3394, 1.003, 0.6303], ["H", "2i", 0.3311, 0.8142, 0.2062], ["H", "2i", 0.4058, 0.5407, 0.4037], ["H", "2i", 0.4644, 0.7553, 0.5361], ["N", "2i", 0.1107, 0.2569, 0.8478], ["N", "2i", 0.1231, 0.2854, 0.5545]], "relaxed_in": "r²SCAN+rVV10", "starting_structure": "a measured one from the Crystallography Open Database"}, "ground_state": {"method": "r²SCAN+rVV10", "program": "dft", "energy_above_hull_meV_per_atom": 216, "magnetic_order": "none"}, "notes_on_the_results": {"notes": ["Every transition is moved up by 0.49 eV, which makes the least direct gap 1.13 eV, as in HSE06. That is also its band gap.", "The transition across r²SCAN+rVV10's least direct gap, at the zone-boundary point k = (0, 0, 0.5), is forbidden or nearly so: its Kane energy 2|p|²/m is under 0.01 eV. The first transition at that point whose mean Kane energy is 1 eV or more lies 1.28 eV higher.", "Some polarisation reaches 1 per μm at 1.17 eV, but from 1.51 to 2.16 eV none does, and only at 3.11 eV do they all. The first polarisation lies at 36° from a and the last at 47° from c, 75° apart. In between, the strongest absorption falls back to 0.00 per μm, at 1.66 eV.", "Up to 8 eV, the mean ε₂, smoothed by 0.1 eV, has 6 peaks, of which the lowest in energy and the most prominent are 0.65 at 1.3 eV, 9.7 at 2.6 eV, 6.3 at 3.3 eV and 5.2 at 4.9 eV.", "Light of 589 nm lies above the direct gap, so the index there is the real part of a complex one, which we haven't tested and which can change fast with the wavelength. The mean index rises by 1.3566 from 656 to 486 nm, for an Abbe number of 1.1, which doesn't count, since the crystal absorbs at or near those wavelengths.", "Sunlight (AM1.5G) offers 43.3 mA/cm² above the band gap of 1.13 eV, of which a film 500 nm thick on a mirror, with no reflection at its front, absorbs 19.1. With only the radiative loss of a perfect absorber with that gap, a film's efficiency would be 14.4%.", "A weaker band lies below the main absorption, and the onset at 1 per μm may be either's.", "The remaining notes are on the crystal's structure and ground state.", "Its volume ends 7% smaller than in the measured structure from which it began. The calculation leaves out thermal and zero-point expansion.", "In our tests on crystals of molecules, so narrow a gap in r²SCAN+rVV10 was typically 25 to 40% narrower than HSE06's, which may itself be too narrow."]}, "run_times": {"this_property": ["HSE06 single point with band energies (48 atoms, 36 k-points, bands at 6 k-points): 31 s on 32 vCPUs (AMD EPYC).", "r²SCAN+rVV10 single point with independent-particle optics (48 atoms, 75 k-points, 185 bands, k·p interpolation between the k-points): 29 s on 16 vCPUs (AMD EPYC).", "r²SCAN+rVV10 single point with independent-particle optics (48 atoms, 75 k-points, 1 k-point for the optics, 58 empty bands): 38 s on 16 vCPUs (AMD EPYC).", "Together these used 34 vCPU-minutes."]}}